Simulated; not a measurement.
{"formula": "LiTiSi2O6", "space_group": "C2/c", "property": "effective masses", "method": {"name": "r²SCAN+U without spin–orbit coupling or phonons, as the bare bands' conductivity masses, averaged over each edge's carriers at 300 K", "program": "The DFT code and BoltzTraP2 26.3.1"}, "notes": ["A carrier's mass is the harmonic mean over directions.", "The distance to the next band is the least at one k-point, among the states within 0.1 eV of the edge.", "A density-of-states mass is that of one band with both spins which would hold as many carriers.", "The moments are held in their order, which a real crystal may have lost at 300 K. Another order, even of nearly the same energy, can halve or double a heavy mass.", "Values are capped at 50 mₑ. A heavier mass is only rough, and the interpolation's noise can make it far too light.", "These masses can depend strongly on the U, and with the same U two codes differed by a quarter in one of our tests. Real carriers in such a crystal may hop as small polarons, which are left out.", "Coordinates of k are in the reciprocal axes of the conventional cell.", "The remaining notes are on the crystal's structure and ground state.", "The measured crystal that matches it was made under high pressure, and may be only metastable at normal pressure.", "r²SCAN+U can choose the wrong magnetic order, or give one to a crystal that really has none.", "A U can give moments to a compound with one d electron that really has none, as it does the metal SrVO₃, and VO₂, whose ions really pair."], "caution": "Some of these results are doubtful; see the notes after them.", "structure": {"cell": {"a": 9.617, "b": 8.88, "c": 5.335, "beta": 109.93}, "sites": [["Li", "4e", 0, 0.2503, 0.25], ["Ti", "4e", 0, 0.5987, 0.25], ["Si", "8f", 0.1992, 0.088, 0.7266], ["O", "8f", 0.1193, 0.4159, 0.1586], ["O", "8f", 0.1255, 0.2513, 0.6559], ["O", "8f", 0.1433, -0.0079, 0.4498]], "relaxed_in": "r²SCAN+U (U = 1.4 eV on Ti)", "starting_structure": "a calculated one from the Materials Project"}, "values": {"electron_mass_mₑ": 13, "electron_masses_by_direction_mₑ": {"at 5° from the normal to the ab plane": 11, "along b": 14, "at 5° from a": 14}, "electron_density_of_states_mass_mₑ": 6.0, "effective_density_of_conduction_states_at_300_K_per_cm3": 3.7e+20, "conduction_bottom_at": "Γ", "distance_to_the_next_conduction_band_of_its_spin_eV": 0.0, "distance_to_the_conduction_bottom_of_the_other_spin_eV": 0.57, "hole_mass_mₑ": 15, "hole_masses_by_direction_mₑ": {"at 2° from c": 9.1, "along b": 15, "at 2° from the normal to the bc plane": "over 50"}, "hole_density_of_states_mass_mₑ": 11, "effective_density_of_valence_states_at_300_K_per_cm3": 9.2e+20, "valence_top_at": "near k = (0, 0.5, 0)", "distance_to_the_next_valence_band_of_its_spin_eV": 0.02, "distance_to_the_valence_top_of_the_other_spin_eV": 2.98}, "ground_state": {"method": "r²SCAN+U", "program": "dft", "energy_above_hull_meV_per_atom": 0, "magnetic_order": "ferromagnetic", "kind_of_order_is_decided_in_this_method": false}, "notes_on_the_results": {"notes": ["Holes, whose edge lies at a point near k = (0, 0.5, 0): 9.14 mₑ at 2° from c, 14.9 along b and 55 at 2° from the normal to the bc plane, with a harmonic mean of 15.4. Their density-of-states mass, that of one band with both spins which would hold as many carriers as all their valleys do, is 11.0 mₑ. At the edge's own wavevector, the next band of its spin lies 0.29 eV lower. Among the states within 0.1 eV of the edge, that vertical distance falls to about 0.02 eV. The other spin's edge lies about 2.98 eV lower.", "The remaining notes are on the crystal's structure and ground state.", "The magnetic order is undecided, since the lowest states are too close to rank with confidence."], "on_the_method": {"known_error": "We have no test on magnets or on bands as narrow as its electrons' and holes', whose masses depend strongly on the functional and the U, and whose real carriers often hop as small polarons."}}, "run_times": {"this_property": ["r²SCAN+U single point with band energies, 5 runs (20 atoms, 240 k-points, spin-polarised): from 19 s (bands at 1 k-point) to 44 s (bands at 320 k-points) on 16 vCPUs (AMD EPYC), summing to 2.8 min.", "BoltzTraP2, band interpolation and Boltzmann transport (20 atoms, 6 bands, 329 irreducible k-points): 6 s on 4 vCPUs (AMD EPYC).", "Together these used 45 vCPU-minutes."]}}